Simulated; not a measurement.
{"formula": "TiRh6Ga", "space_group": "P4/mmm", "property": "optical response and colour of a metal", "method": {"name": "r²SCAN", "program": "dft", "known_error": "In our tests on 21 metals, its reflectance near 633 nm missed the measured one by 4 percentage points in the median, but by 19 to 28 in copper, TiN and AuAl₂, and in an earlier test by 38 in VN."}, "notes": ["The spectrum is that of independent particles, without local fields or spin–orbit coupling. The free electrons' damping isn't calculated, but taken as 0.1 eV. The transitions between bands are smeared by 0.1 eV, and their lifetimes, which would smooth peaks and dips, are left out.", "A reflectance is a flat surface's at normal incidence, and the colour is that of its mirror reflection in daylight. They and ε are means over polarisations. The film is free-standing and has that mean ε, and the sunlight is AM1.5G. The sphere is far smaller than the wavelength, and a value for a range is a mean over photon energy. The dip is the lowest clear local minimum from 390 to 750 nm, and its place is only rough.", "The lowest plasmon is taken as the first energy at which ε₁ rises through zero with an ε₂ under 2, or under 5 if that zero is sharp. The strongest peak of energy loss can lie far higher. Over 8 eV ε₁ often grazes zero, so the plasmon can be many eV wide, and another zero could have counted. Its energy hasn't been tested against measurement."], "structure": {"cell": {"a": 5.396, "c": 3.808}, "sites": [["Ti", "1a", 0, 0, 0], ["Rh", "2f", 0, 0.5, 0], ["Rh", "4k", 0.2512, 0.2512, 0.5], ["Ga", "1c", 0.5, 0.5, 0]], "relaxed_in": "r²SCAN", "starting_structure": "a calculated one from the Alexandria database"}, "values": {"unscreened_plasma_energy_of_free_electrons_eV": 4.49, "least_unscreened_plasma_energy_over_polarisations_eV": 4.41, "polarisation_of_plasmon_and_onset": "none, as they are those of the mean ε", "lowest_plasmon_eV": 10.78, "interband_onset_eV": null, "reflectance_percent": {"450 nm": 67, "550 nm": 67, "633 nm": 67, "650 nm": 67}, "permittivity_at_633_nm": {"ε1": -6.9, "ε2": 39}, "dip_in_reflectance": {"wavelength_nm": 500, "reflectance_percent": 64}, "interband_ε2": {"0.5 eV": 86, "0.75 eV": 64, "1 eV": 63, "1.25 eV": 54, "1.5 eV": 54, "2 eV": 39, "3 eV": 24, "5 eV": 6.6}, "plasmonic_quality_−ε1/ε2_at_633_nm": 0.17, "colour_CIELAB": {"L*": 85, "a*": 2, "b*": 0, "C*": 2}, "sunlight_absorbed_by_an_opaque_piece_percent": 31, "daylight_through_a_10_nm_film_percent": 11, "width_of_hyperbolic_range_eV": 0.0, "absorption_of_a_small_sphere_in_water_um2_per_um3": {"400 to 700 nm": 8.3, "700 to 1350 nm": 2.6}, "mean_interband_ε2_from_800_to_2500_nm": 62}, "ground_state": {"method": "r²SCAN", "program": "dft", "energy_above_hull_meV_per_atom": 21, "magnetic_order": "none"}, "notes_on_the_results": {"notes": ["The free electrons' plasma energy is 4.49 eV (4.4 across c and 4.6 along c). The mean ε₁ first rises through zero at 1.26 eV, but with an ε₂ of 55 that is too damped to count as a plasmon. The lowest zero that is sharp, or has little loss, is the plasmon at 10.78 eV.", "The mean ε₂ of the transitions between bands is already over 1 at 0.3 eV, the lowest energy that is looked at, so no onset is given. A clear window, in which it stays under 1 just above the plasmon, is looked for only where the plasmon lies under 5 eV.", "At 633 nm, depending on the polarisation, it reflects 68% across c and 65% along c, a contrast of 3 points.", "The absorption of a small sphere of it in water has no strong, clear peak between 0.5 and 5 eV, but rises to 76 μm² per μm³ by 5 eV. The sphere's plasmon needs ε₁ near −3.5 and a small ε₂.", "From 1.25 eV to 1.49 eV, ε₁ is negative for one polarisation and positive for another, and that is the widest of several such stretches. But to count as hyperbolic it has to be larger in size than ε₂ in both, and no such range is 0.05 eV wide. Within that stretch it comes nearest at 1.36 eV, where ε is 2.3 + 52i across c and −3.4 + 62i along c."]}, "run_times": {"this_property": ["r²SCAN single point with independent-particle optics (8 atoms, 512 k-points, 136 bands, k·p interpolation between the k-points): 2.0 min on 4 vCPUs (AMD EPYC)."]}}